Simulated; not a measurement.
{"formula": "HfAuIn2", "space_group": "P4/mmm", "property": "relaxed structure and formation energy", "method": {"name": "r²SCAN", "program": "dft", "known_error": "On alloys and other crystals with few anions or none in our tests, it missed measured formation enthalpies by 0.05 eV per atom and volumes by 1.5% on average. Its competing phases and elements may have used any of our builds. Put on one zero, their energies agreed within 0.13 meV per atom in nine of ten, but about one magnetic run in fifty ended in another state."}, "notes": ["A learned potential took the relaxation's first steps, and DFT finished it. No distortion of lower symmetry was looked for, except any that an order of spins or orbitals brings, so the crystal may be unstable against one.", "The values with spin–orbit coupling rest on a further run, with no atom moved. All the others leave it out.", "The hull is built from a list of measured and predicted phases of these elements, in the same method. Most of those were relaxed by a learned potential and then loosely by DFT, which in a few left the potential's cell as it was.", "In our tests the cohesive energies of 22 transition metals missed by 0.4 eV per atom on average, and a compound carries its elements' errors in proportion.", "The states at the Fermi level are averaged over about 0.1 eV.", "The formation energy is relative to hcp Hf, fcc Au and tetragonal In.", "Our list of phases has no other structure of this formula, so none was compared."], "values": {"formation_energy_eV_per_atom": -0.313, "energy_above_hull_meV_per_atom": 92, "cohesive_energy_eV_per_atom": 3.96, "band_gap_eV": 0.0, "states_at_fermi_level_per_eV_per_atom": 0.37, "unenhanced_sommerfeld_coefficient_mJ_per_K2_per_mol_of_atoms": 0.88, "density_g_per_cm3": 12.39, "volume_Å3_per_atom": 20.27, "magnetic_order": "none", "formation_energy_with_spin_orbit_eV_per_atom": -0.32, "band_gap_with_spin_orbit_eV": 0.0, "states_at_fermi_level_with_spin_orbit_per_eV_per_atom": 0.39, "dimensions_of_bonding": 3, "is_polar": false, "nearest_neighbours_Å": {"Au–In": 3.05, "Hf–In": 3.05}, "neighbours": {"Hf": "8 In at 3.05 Å and 4 Au at 3.09 Å [cuboctahedron]", "Au": "8 In at 3.05 Å and 4 Hf at 3.09 Å [cuboctahedron]", "In": "4 Hf at 3.05 Å, 4 Au at 3.05 Å and 4 In at 3.09 Å [cuboctahedron]"}, "lowest_mixture_of_other_formulas": [{"formula": "HfAuIn", "space_group": "F-43m", "share_of_atoms": 0.536, "formation_energy_eV_per_atom": -0.514, "structure_is_by_analogy": true}, {"formula": "Hf2In5", "space_group": "P4/mbm", "share_of_atoms": 0.25, "formation_energy_eV_per_atom": -0.251, "structure_is_from": "the Materials Project"}, {"formula": "AuIn2", "space_group": "Fm-3m", "share_of_atoms": 0.214, "formation_energy_eV_per_atom": -0.312, "structure_is_from": "the Materials Project"}], "energy_above_that_mixture_meV_per_atom": 92}, "structure": {"cell": {"a": 4.374, "c": 4.239}, "sites": [["Hf", "1a", 0, 0, 0], ["Au", "1c", 0.5, 0.5, 0], ["In", "2e", 0, 0.5, 0.5]], "relaxed_in": "r²SCAN", "before_relaxation": {"source": "a calculated one from the Alexandria database", "space_group": "P4/mmm", "cell": {"a": 4.396, "c": 4.295}, "sites": [["Hf", "1a", 0, 0, 0], ["Au", "1c", 0.5, 0.5, 0], ["In", "2e", 0, 0.5, 0.5]]}}, "notes_on_the_results": {"notes": ["No lower state came from starting with parallel or opposed spins."]}, "run_times": {"relaxation_and_ground_state": ["The learned potential PET-MAD, first guess at the structure, which DFT may not use (4 atoms): 13 s on 4 vCPUs (AMD EPYC).", "r²SCAN single point, 9 runs: from 6 s (4 atoms, 108 k-points, spin-polarised) to 24 s (8 atoms, 192 k-points, spin-polarised, light settings) on 4 vCPUs (Intel Xeon), summing to 2.2 min.", "r²SCAN relaxation (4 atoms, 432 k-points, 5 steps): 12 s on 4 vCPUs (Intel Xeon).", "r²SCAN relaxation (4 atoms, 2,592 k-points, 4 steps): 13 s on 16 vCPUs (Intel Xeon).", "r²SCAN single point with band energies (4 atoms, 588 k-points, bands at 249 k-points): 16 s on 4 vCPUs (Intel Xeon).", "r²SCAN single point with density of states (4 atoms, 2,000 k-points): 34 s on 4 vCPUs (Intel Xeon).", "r²SCAN+SOC single point with density of states (4 atoms, 2,000 k-points): 22 s on 16 vCPUs (Intel Xeon).", "Together these used 23 vCPU-minutes."]}}